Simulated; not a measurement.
{"formula": "BaCoZnP", "space_group": "P4/nmm", "property": "magnetocrystalline anisotropy and orbital moments", "method": {"name": "r²SCAN with spin–orbit coupling, in the projected form, by second variation, summed by tetrahedra", "program": "dft", "known_error": "On 20 ferromagnetic metals in our tests, given their measured structures and orders, it had the measured easy direction for 16 and the anisotropy constant within a factor of two for 10, but another order can reverse its sign. r²SCAN has no unique form for spins that can tilt. On 60 random magnets with small cells, in the DFT code but with smearing, older PAW data and coarser k-meshes, the spin–orbit part in its multicollinear form, which we trust less, differed from the projected form's by a median of 21%, and had the other sign for 6. In the projected form, second variation came within 10% of self-consistent runs for 56 of the 58 of those that had both."}, "notes": ["The anisotropy is for 0 K, and includes the dipolar energy. We haven't tested the orbital moments against measurements.", "The remaining notes are on the crystal's structure and ground state.", "r²SCAN puts the magnetic metals Cr, Fe and Co too low in energy beside many of their compounds, so one that has been made can seem unstable, most of all where that element is among its competing phases.", "r²SCAN+rVV10 can give a metal moments that are too large, or that the real one lacks, and can choose the wrong order."], "caution": "The crystal's structure or ground state is in some doubt; see the notes after the results.", "values": {"anisotropy_constant_MJ_per_m3": -0.17, "anisotropy_energy_meV_per_magnetic_atom": -0.088, "easy_plane_at_right_angles_to": "c", "direction_is_clear_of_the_k_point_error": true, "spin_magnetisation_T": 0.07, "orbital_moments_μB": {"spins along c": {"Co": 0.006}, "spins along a": {"Co": 0.007}}}, "structure": {"origin_choice": 2, "cell": {"a": 3.781, "c": 11.997}, "sites": [["Ba", "2c", 0.25, 0.25, 0.2416], ["Co", "2a", 0.75, 0.25, 0], ["Zn", "2b", 0.75, 0.25, 0.5], ["P", "2c", 0.25, 0.25, 0.9061]], "relaxed_in": "r²SCAN+rVV10", "starting_structure": "a calculated one from the Alexandria database"}, "ground_state": {"method": "r²SCAN+rVV10", "program": "dft", "energy_above_hull_meV_per_atom": 142, "magnetic_order": "ferromagnetic", "kind_of_order_is_decided_in_this_method": false}, "notes_on_the_results": {"notes": ["Spin–orbit coupling is added to the collinear state by second variation. In r²SCAN the spin moments within atomic spheres are Co 0.55 μB.", "The spins lie in the plane at right angles to c. Along c they cost 0.088 meV per magnetic atom more, so K = −0.165 MJ/m³, to within about 0.011 from the k-points and how they are summed.", "In meV per magnetic atom, the energy along a less that along c is made of −0.075 from spin–orbit coupling in second variation with smearing, −0.009 from removing the smearing and −0.004 from the dipolar fields between the atoms (without a sample's shape). Half the change in each element's spin–orbit energy is Ba +0.000, Co −0.076, Zn +0.000, P +0.002. That splits what two elements cause together equally between them, and would add up to the first part if second order were exact.", "Orbital moments are means over a site's atoms, projected on orthogonalised (Löwdin) atomic orbitals, in second variation, and positive where parallel to the atom's spin.", "The anisotropy field 2|K|/M would be 5.9 T, but no field, magnetic hardness or energy product is given as a value where μ₀M is under 0.2 T.", "The dipolar part is summed over the spin density of the run without spin–orbit coupling. It leaves out each atom's field on itself, taking an atom to be all the points that lie nearest to it.", "In its projected form, r²SCAN sees the spin density only along the direction that is being tested, so a tilt of the spins away from that direction has no exchange field.", "The finest k-mesh has 2,304 points. The directions' energies are summed on it by tetrahedra, which have no smearing but converge more slowly with the k-mesh. The density, the spin and orbital moments and the elements' shares have a Gaussian smearing of 0.1 eV. The PAW data and the cutoff, of 561 eV, are the defaults of the DFT code.", "The remaining notes are on the crystal's structure and ground state.", "The magnetic order is undecided, since the lowest states are too close to rank with confidence."]}, "run_times": {"this_property": ["r²SCAN single point (8 atoms, 288 k-points, spin-polarised): 23 s on 4 vCPUs (Intel Xeon).", "NumPy and SciPy, dipolar sum over the spin density: 5 s on 4 vCPUs (Intel Xeon).", "r²SCAN single point with force-theorem magnetic anisotropy, continued from the converged state (8 atoms, 288 k-points, 2,304-point k-mesh for the non-self-consistent bands, spin-polarised): 2.7 min on 4 vCPUs (Intel Xeon).", "Together these used 13 vCPU-minutes."]}}